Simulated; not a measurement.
{"formula": "ZnSnP2O7", "space_group": "P-1", "property": "Bader charges", "method": {"name": "r²SCAN, with Bader's analysis of the density", "program": "our DFT code", "known_error": "In our tests on over 100 crystals, our DFT code's and VASP's mean charges of an element differed by 0.01 e in the median, and by about 0.3 e at most, in perchlorates, where our DFT code's match a calculation with all the electrons."}, "notes": ["Sites are numbered by element in the order of the structure's list, and are given only where an element's atoms differ by 0.05 e or more.", "A Bader charge is not an oxidation state: in a salt it's usually smaller, and in an alloy it also counts how the atoms share the space.", "Our own script averages the atoms' charges, and gives any maximum of the density on a bond between two like atoms of a non-metal or metalloid to those atoms.", "The values leave out spin–orbit coupling.", "The remaining notes are on the crystal's structure and ground state.", "The gap in r²SCAN is typically 20 to 30% too narrow, by our tests."], "caution": "The crystal's structure or ground state is in some doubt; see the notes after the results.", "structure": {"cell": {"a": 6.816, "b": 6.854, "c": 7.269, "alpha": 70.4, "beta": 85.64, "gamma": 73.87}, "sites": [["Zn", "2i", 0.2106, 0.4609, 0.0798], ["Sn", "2i", 0.268, 0.7786, 0.4065], ["P", "2i", 0.1834, 0.3092, 0.7083], ["P", "2i", 0.3653, 0.8359, 0.8269], ["O", "2i", 0.033, 0.28, 0.5862], ["O", "2i", 0.0809, 0.4106, 0.8653], ["O", "2i", 0.2146, 0.834, 0.6846], ["O", "2i", 0.318, 0.0767, 0.8363], ["O", "2i", 0.3329, 0.4303, 0.5905], ["O", "2i", 0.3338, 0.6959, 0.0335], ["O", "2i", 0.413, 0.2179, 0.2352]], "relaxed_in": "r²SCAN", "starting_structure": "a calculated one from the Materials Project"}, "values": {"mean_charges_e": {"Zn": 1.42, "Sn": 1.57, "P": 3.88, "O": -1.53}, "charges_of_unlike_sites_e": {"O1": -1.54, "O2": -1.5, "O3": -1.53, "O4": -1.61, "O5": -1.53, "O6": -1.52, "O7": -1.51}, "mean_basin_volumes_Å3": {"Zn": 11.4, "Sn": 23.5, "P": 2.8, "O": 16.0}}, "ground_state": {"method": "r²SCAN", "program": "our DFT code", "energy_above_hull_meV_per_atom": 39, "magnetic_order": "none"}, "notes_on_the_results": {"notes": ["The remaining notes are on the crystal's structure and ground state.", "Another structure of this formula, one from the Materials Project in space group P2_1/c, lies 7 meV per atom below the crystal."]}, "run_times": {"this_property": ["Our DFT code, r²SCAN single point with Bader charges (22 atoms, 140 k-points): 22 s on 16 vCPUs (AMD EPYC)."]}}